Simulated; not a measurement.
{"step": "CH3CH(CH3)N* → CH3C(CH3)N* + H*", "face": "CoSi₂(111)", "about": "Part of a network of reactions for the thermal atomic layer deposition of CoSi2 on itself. The slab was cut from the crystal at rev-vdW-DF2's lattice (a = 5.349 Å), and is 10.7 Å thick, with its lowest 50% of atoms held and Si outermost. In rev-vdW-DF2 it had the lowest surface energy of 18 endings of 9 low-index faces that aren't polar, each in its smallest cell, at chemical potentials midway between those of the film's equilibria with its two neighbouring solids. In rev-vdW-DF2's tests of this slab with Cl, CO and an adatom, a finer k-mesh than the energies' moved an energy of adsorption by up to 0.02 eV (1.6%), a wider cell (where the site was the same) by 0.01 eV (1.2%), and more held layers by 0.09 eV (7.5%), where the percentages are of those energies' mean size.", "method": "Plane-wave PAW DFT in our DFT code. rev-vdW-DF2 made the structures and vibrations, from starts that learned potentials proposed, and r²SCAN+rVV10, optB88-vdW and RPBE are single points on those structures. optB88-vdW is close kin to rev-vdW-DF2, so their agreement shows little, and RPBE has no dispersion, so it binds large fragments too weakly. A star marks what is adsorbed. Each fragment is alone in its cell on a clean face, where a film that grows is crowded and rough. Energies are electronic, with no zero-point energy unless they say so. The slab is Co36Si72, with its lowest 54 atoms held, in a cell of 1.12 nm² by 27.5 Å, with a dipole correction. Its k-mesh is 2×2 shifted for structures and 3×3 shifted for energies, which are extrapolated from a Gaussian smearing of 0.2 eV. Each energy had a search for lower electronic states. rev-vdW-DF2's also tested for a magnet, and the other methods have spin only where it found one. Wavenumbers are with the slab held still, so by the reduced mass the stretch of a bond to one of its atoms is too low, by up to about half where that atom is much the lighter. Reactants and products are each at their lowest found, and apart, from runs that aren't among those timed here. Atoms count as bonded within 1.22 times the sum of their covalent radii plus 0.1 Å, and hollows of different stacking aren't told apart.", "search": "The learned potential PET-MAD began 18 scans and 40 guesses with the bonds half made, and refined the lowest, which it also tried at 24 other places. Another learned potential climbed from 32 copies of the lowest tops. DFT tried 1 of the lowest paths, and a lower one may exist. Moves between sites and conformers are taken to be faster than the step. One calculator jumped between all these structures, which is the likely cause of any warning on its trajectory's energy.", "known_errors": ["Against 15 barriers of small molecules on Ru, Rh, Ir and NiAl, derived from measurements (three are those of functionals that match molecular beams, one of them RPBE), the mean absolute error was 0.41 eV (46% of the mean size) in rev-vdW-DF2, 0.50 (55%) in r²SCAN+rVV10, 0.35 (39%) in optB88-vdW and 0.16 (18%) in RPBE. On average rev-vdW-DF2 put the 7 from the gas 0.56 eV (77%) too low, the 5 splittings on the surface 0.29 eV (31%) too low and the 3 recombinations 0.28 eV (22%) too high. In rev-vdW-DF2, 29 differences between them of over 0.2 eV (0.87 on average) were 58% off, and 86% had the right sign. So rev-vdW-DF2 missed our pass mark (0.2 eV and 25%, with differences under 50% off and 85% right in sign). RPBE met it. Trends between faces are barely tested. No measured case had a halogen, a precursor or a large ligand, or was on Mo or a silicide.", "A random 162 steps were searched again on PET-MAD alone, about three times as hard and from another seed. In rev-vdW-DF2 its top was over 0.1 eV lower (about 14% of a typical barrier) in 24, and that much higher in 11. Only 10 of the lower ones were converged saddles that lead to the products, and those were at most 0.5 eV lower.", "As a test of the program alone, VASP made r²SCAN+rVV10 single points on the same structures for 1099 steps of smaller fragments without spin. Its barriers differed from our DFT code's by a mean 0.004 eV (0.6% of their mean size), and by at most 0.03."], "outcome": "The top is a saddle that was converged on DFT's forces, with a negative curvature along its mode. DFT relaxations from its two sides gave the structures before and after it. Those could stop at 0.05 eV/Å, so either may be a shelf and no true minimum.", "top_above_the_reactants_eV": {"rev-vdW-DF2": 0.48, "r²SCAN+rVV10": 0.43, "optB88-vdW": 0.52, "RPBE": 0.59, "range": "0.16 eV, 32% of their mean size (0.09 eV without RPBE)"}, "reaction_energy_eV": {"rev-vdW-DF2": -0.53, "r²SCAN+rVV10": -0.72, "optB88-vdW": -0.49, "RPBE": -0.58, "range": "0.23 eV, 40% of their mean size (0.23 eV without RPBE)", "signs": "agree"}, "rates": {"about": "By transition-state theory, at kT/h over the highest in free energy of the top and the two sides, with no tunnelling, diffusion or count of equivalent paths. Where two fragments meet, a constant is per site, and is to be multiplied by both coverages. The adsorbate's atoms vibrate harmonically on a rigid slab, with imaginary modes and those under 50 cm⁻¹ raised to that, which understates the entropy of what is loosely bound.", "°C": [200, 300, 400], "forward": {"rev-vdW-DF2_zero_point_change_to_the_top_eV": -0.16, "rev-vdW-DF2_prefactor_over_the_top_at_300_°C_per_s": "3.1e+12", "log10_rate_constant_per_s": {"rev-vdW-DF2": [9.1, 9.7, 10.2], "r²SCAN+rVV10": [9.5, 10.1, 10.5], "optB88-vdW": [8.6, 9.4, 9.9], "RPBE": [7.8, 8.7, 9.3], "range": [1.7, 1.4, 1.2], "range_without_RPBE": [0.9, 0.7, 0.6]}}, "backward": {"rev-vdW-DF2_zero_point_change_to_the_top_eV": -0.03, "rev-vdW-DF2_prefactor_over_the_top_at_300_°C_per_s": "6.6e+11", "log10_rate_constant_per_s": {"rev-vdW-DF2": [1.3, 3.2, 4.5], "r²SCAN+rVV10": [-0.2, 1.9, 3.4], "optB88-vdW": [1.4, 3.2, 4.5], "RPBE": [-0.4, 1.7, 3.2], "range": [1.8, 1.5, 1.3], "range_without_RPBE": [1.6, 1.3, 1.1]}}}, "in_rev-vdW-DF2": {"apart": {"CH3CH(CH3)N*": "N to 1 Co and 1 Si", "CH3C(CH3)N*": "N to 1 Co and 1 Si", "H*": "H to 1 Co and 1 Si"}, "along_the_path": {"before": {"eV_against_the_top_on_the_structures_mesh": -0.48, "parting_C5–H6_Å": 1.12, "bonded": "N to 1 Co and 1 Si"}, "top": {"eV_against_the_top_on_the_structures_mesh": 0.0, "parting_C5–H6_Å": 1.53, "bonded": "H to 1 Si; N to 1 Co and 1 Si"}, "after": {"eV_against_the_top_on_the_structures_mesh": -0.74, "parting_C5–H6_Å": 3.06, "bonded": "H to 1 Si; N to 1 Co and 1 Si"}}, "at_the_top": {"bonds_to_the_slab_Å": {"H6–Si(s)": [1.67], "N11–Si(s)": [1.75], "N11–Co(s)": [1.92]}, "own_bonds_Å": {"C1–C5": 1.51, "C5–C7": 1.52, "C5–N11": 1.35}, "bader_charge_e": -1.17, "bader_charges_e": {"C1": 0.01, "C5": 0.51, "C7": 0.03, "N11": -1.51}, "work_function_eV": {"clean": 5.15, "with_it": 4.37}, "d_band_centre_of_the_bonded_atoms_when_clean_eV": -1.26, "largest_move_of_a_slab_atom_Å": 0.15, "wavenumbers_cm-1": "903i 86 118 129 152 211 232 276 321 458 576 598 834 860 919 965 1041 1086 1190 1290 1339 1352 1398 1412 1415 1437 1456 2926 2929 2997 2999 3026 3030", "structure_Å": "C1 0.00 0.00 3.14; H2 -0.80 0.41 3.78; H3 -0.41 -0.85 2.57; H4 0.81 -0.36 3.79; C5 0.50 1.08 2.20; H6 1.75 0.48 1.55; C7 1.26 2.21 2.87; H8 1.73 2.87 2.14; H9 0.55 2.81 3.47; H10 2.03 1.81 3.55; N11 -0.24 1.37 1.11; Si(s) 2.37 0.74 0.02; Co(s) 0.45 1.94 -0.58; Si(s) -1.53 0.71 0.13"}}, "run_times": ["a search for a fragment's poses with the learned potential PET-MAD (119 atoms): 644 s on 16 vCPUs (AMD EPYC).", "a search for a step's saddles with the learned potential PET-MAD (119 atoms): 1,392 s on 16 vCPUs (AMD EPYC).", "rev-vdW-DF2 search for a saddle and its ends in our DFT code, with the learned potential PET-MAD choosing the steps (119 atoms): 711 s on 16 vCPUs (AMD EPYC).", "rev-vdW-DF2 relaxation of a slab in our DFT code (108 atoms): 32 s on 16 vCPUs (AMD EPYC).", "rev-vdW-DF2 single point on a slab in our DFT code, with a search for lower electronic states, 3 runs (108 to 119 atoms): 19 to 478 s each on 16 vCPUs (AMD EPYC).", "r²SCAN+rVV10 single point on a slab in our DFT code, with a search for lower electronic states, 2 runs (108 to 119 atoms): 115 to 252 s each on 16 vCPUs (AMD EPYC).", "optB88-vdW single point on a slab in our DFT code, with a search for lower electronic states, 2 runs (108 to 119 atoms): 45 to 65 s each on 16 vCPUs (AMD EPYC).", "RPBE single point on a slab in our DFT code, with a search for lower electronic states, 2 runs (108 to 119 atoms): 34 to 37 s each on 16 vCPUs (AMD EPYC).", "searches for saddles and their ends with a learned potential, and not DFT (119 atoms): 15 s on one shared H100.", "rev-vdW-DF2 force constants of an adsorbate by finite differences in our DFT code, 2 runs (119 atoms): 477 to 755 s each on 16 vCPUs (AMD EPYC)."]}